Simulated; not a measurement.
{"material": "amorphous SiO₂/largely crystalline HfO₂ with an oxide layer of 75% Mo and 25% Sc", "family": "dipole layers between amorphous silica and largely crystalline hafnia", "design": {"dopant": "Sc", "codopant": "Mo", "share": 75}, "added_cations_1e14_per_cm2": {"Mo": 5.44, "Sc": 1.81}, "method": "Learned potentials made this structure. NEP89 quenched the two films, and PET-MAD relaxed them, and then, with every mass set to 25 u, melted the middle of the stack at 5000 K, held it at 3200 K for 4.5 ps, cooled it to 1400 K in 9 ps and then to 100 K, and relaxed it. r²SCAN at 500 eV (PAW, Γ point, dipole correction) then relaxed it for up to 12 steps, towards 0.12 eV/Å. Atoms tagged 0 stayed where the potentials put them, and those tagged 2 moved as one body. The undoped stacks' and crystalline oxides' values were calculated beforehand in the DFT code, with the same PAW files. A threshold shift is the vacuum step of a blank, which is the same stack with a layer of HfO₂, less this stack's.", "check_against_measurements": "This method missed its check: for six elements, differences between mean shifts were 0.32 V off, where 0.25 was allowed and predicting no change gives 0.44. That supports a large change's direction, and not its size. The other quantities are unchecked. No measured shift was compared for Mo. Measured with Sc alone, in other stacks: −0.05 V for a whole film of its oxide, with fixed charge taken out (Adachi et al., ECS Transactions 11(4), 157, 2007).", "limits": "There is no silicon channel, gate metal or fixed charge, and the layer was put at the interface by hand. The potentials have no explicit long-range electrostatics. PET-MAD's energies favour large dipoles more than r²SCAN's do, so it probably exaggerates differences between layers. The slab's free faces can set its gap. The melt's height is fixed by an assumed volume for each oxide, which the added thickness mostly repeats.", "note": "This is one small glass. Its step scatters from glass to glass by 0.6 to 1.2 V, depending on the layer, so only the mean of many is a prediction. A state's shares are as the DFT code divides it among the atoms, and another division would give other shares.", "zero_of_the_shifts": "The blank only adds HfO₂ to HfO₂, which should shift nothing, yet its vacuum step lies 0.26 ± 0.05 V from that of the stack with no layer, for an unknown cause. So the zero of these shifts is unsure by about that much, and those from the blank were mostly more negative than the measured ones. This layer's mean shift is negative from the blank and positive from the stack with no layer, so the calculation doesn't show which way it moves a threshold.", "threshold_shift_of_all_cells_V": {"mean": -0.142, "standard_error": 0.07, "cells": 127, "mean_from_the_stack_with_no_layer": 0.121}, "r2SCAN": {"vacuum_step_hafnia_less_silica_eV": -1.157, "slab_gap_eV": 2.214, "highest_filled_state_shares": {"O": 0.95, "Si": 0.0, "Hf": 0.05, "Sc": 0.0, "Mo": 0.0}, "lowest_empty_state_shares": {"O": 0.37, "Si": 0.0, "Hf": 0.01, "Sc": 0.06, "Mo": 0.56}, "threshold_shift_V": -0.701, "largest_force_left_eV_per_angstrom": 0.416, "dopants": {"Mo": {"effective_coordination_number": 4.11, "oxygen_bond_angstrom": 1.799, "share_of_its_oxygens_on_Si": 0.11, "share_of_its_oxygens_on_Hf": 0.61}, "Sc": {"effective_coordination_number": 3.89, "oxygen_bond_angstrom": 2.007, "share_of_its_oxygens_on_Si": 0.25, "share_of_its_oxygens_on_Hf": 0.25}}, "Si_O_Si_bridges": 44, "oxygens_on_one_Si": 8, "O_O_bonds": 0}, "structure_from_the_learned_potentials": {"cell_angstrom": [10.5, 10.5, 30.0], "elements": "O O Si O Si O O O O O Si Si O O O O O O O Si O O Si O O O O O Si O O O O Si O Si O Si O O Si O O O Si O O O Si O Si Si Si Si Si O O O O O O O O O Si Si Si Si O Si O Si Hf O O O Hf Hf O O O O O O Hf Hf O O O O O O O O O O O O O O O Hf Hf O O Hf Hf O O Hf Hf O O O Hf O O Hf Hf Hf O Hf O O O O O Hf O O Hf Hf O Hf O O O O Hf Hf O O Hf Hf O Sc Mo O Mo O O Mo Mo O O O O Sc O O O O O O Mo O O O O Mo O O O", "tags": "00010011011110000011101100110101000001010110010010111111110011111000000011221221212122212111122122222211211112222122112211212112221121111212111211111111111111111111111111111", "positions_angstrom": [[3.497, 2.172, 6.136], [4.709, 10.22, 8.463], [0.591, 2.062, 8.498], [7.444, 2.565, 9.19], [2.102, 1.363, 6.146], [1.678, 7.81, 5.038], [0.898, 2.001, 10.073], [3.026, 2.808, 11.328], [9.574, 1.588, 8.154], [8.512, 0.317, 10.296], [6.079, 3.414, 9.039], [10.214, 5.096, 11.613], [5.459, 9.861, 13.623], [1.025, 2.388, 5.481], [9.637, 4.157, 6.229], [4.038, 8.484, 5.69], [7.383, 0.137, 8.105], [5.687, 0.768, 6.296], [4.621, 6.821, 10.636], [2.804, 4.445, 11.183], [9.918, 6.022, 10.303], [10.448, 8.305, 8.771], [4.582, 0.047, 10.083], [5.581, 3.954, 10.445], [1.365, 6.654, 7.419], [8.922, 6.267, 7.85], [8.311, 8.068, 9.957], [2.309, 7.652, 9.67], [2.509, 8.99, 5.796], [10.079, 9.337, 11.65], [2.26, 10.498, 5.271], [3.001, 0.362, 10.221], [4.19, 7.248, 8.067], [8.236, 1.189, 8.973], [9.948, 6.637, 5.503], [6.011, 10.142, 7.437], [7.526, 5.428, 5.809], [3.579, 6.66, 9.445], [5.747, 3.474, 6.211], [1.564, 9.3, 17.057], [4.978, 2.168, 6.751], [9.76, 5.738, 13.046], [1.331, 4.824, 11.702], [4.911, 2.234, 8.394], [9.001, 5.64, 6.358], [8.179, 6.93, 14.943], [5.216, 6.1, 6.171], [1.629, 1.094, 7.695], [8.88, 2.648, 12.676], [0.963, 3.523, 7.858], [4.319, 6.592, 12.21], [9.385, 7.103, 9.185], [5.91, 8.922, 12.356], [2.12, 1.455, 10.976], [8.594, 9.334, 10.954], [3.041, 5.108, 9.703], [6.993, 4.928, 13.513], [9.924, 10.163, 19.145], [6.573, 4.87, 8.264], [2.074, 9.091, 7.349], [7.476, 9.178, 12.117], [5.057, 9.3, 11.023], [9.503, 1.177, 12.645], [2.952, 7.155, 12.832], [0.098, 0.024, 12.638], [6.244, 4.941, 6.657], [4.938, 7.596, 6.699], [1.471, 7.997, 8.344], [6.199, 8.6, 6.971], [1.042, 6.544, 5.82], [1.518, 5.007, 5.536], [0.704, 3.779, 6.256], [5.428, 6.228, 19.75], [4.802, 2.127, 13.942], [6.249, 6.599, 23.146], [9.749, 4.076, 22.957], [6.127, 2.897, 21.024], [7.999, 5.484, 23.439], [7.994, 9.363, 24.892], [8.171, 10.371, 21.307], [6.249, 4.075, 22.955], [9.339, 4.393, 19.211], [2.748, 6.599, 23.148], [7.014, 9.839, 18.62], [4.498, 5.485, 23.438], [0.997, 0.236, 23.424], [8.002, 6.924, 24.959], [8.425, 5.398, 21.342], [9.748, 1.356, 23.138], [3.936, 2.736, 20.849], [9.09, 9.271, 16.601], [2.896, 2.684, 16.577], [4.241, 5.448, 21.201], [4.496, 9.364, 24.896], [4.498, 6.923, 24.962], [1.221, 2.696, 20.788], [6.246, 9.327, 22.943], [4.496, 4.11, 24.908], [9.748, 6.602, 23.137], [4.496, 1.668, 24.953], [9.749, 9.33, 22.941], [6.249, 8.074, 24.529], [5.47, 2.804, 12.039], [6.958, 6.281, 18.244], [2.748, 9.325, 22.942], [7.988, 8.086, 18.045], [9.714, 3.528, 20.969], [5.653, 8.029, 20.315], [5.585, 7.392, 12.844], [0.997, 5.484, 23.437], [9.749, 8.072, 24.524], [0.999, 4.11, 24.909], [0.998, 1.668, 24.955], [0.795, 5.294, 21.178], [2.748, 8.073, 24.53], [2.747, 1.351, 23.137], [3.711, 7.864, 15.626], [7.617, 4.252, 17.983], [9.748, 2.818, 24.537], [6.248, 2.817, 24.535], [0.52, 0.924, 16.197], [2.544, 0.621, 16.908], [7.997, 4.11, 24.911], [8.381, 2.171, 17.569], [2.746, 4.075, 22.954], [6.107, 1.345, 19.756], [0.359, 8.033, 20.698], [4.496, 0.235, 23.423], [0.993, 6.923, 24.959], [6.248, 1.351, 23.141], [6.526, 1.24, 17.716], [2.566, 4.272, 20.818], [7.998, 1.668, 24.957], [2.723, 1.075, 20.732], [6.383, 4.379, 19.817], [2.388, 5.369, 15.803], [6.36, 8.22, 16.593], [0.997, 9.363, 24.895], [9.67, 6.435, 20.123], [7.998, 0.238, 23.424], [5.443, 5.644, 15.729], [8.42, 4.507, 16.122], [6.313, 9.858, 20.58], [2.748, 2.817, 24.533], [8.407, 8.107, 20.146], [9.559, 2.456, 16.057], [2.089, 4.156, 17.054], [0.899, 0.112, 21.303], [5.027, 0.631, 14.875], [0.218, 9.932, 14.12], [4.26, 6.603, 18.169], [9.886, 9.545, 20.718], [8.394, 5.345, 14.397], [2.663, 0.765, 18.856], [9.25, 3.222, 14.152], [6.042, 3.153, 17.57], [1.517, 0.719, 12.268], [2.244, 7.014, 14.624], [7.305, 2.464, 12.437], [4.668, 0.625, 16.865], [5.339, 1.261, 10.859], [3.254, 0.153, 15.002], [2.478, 4.578, 18.75], [9.475, 3.647, 11.522], [0.187, 9.394, 15.906], [4.008, 4.918, 12.266], [0.515, 7.737, 15.286], [4.46, 0.103, 21.304], [9.608, 6.949, 18.208], [5.024, 7.064, 16.553], [0.415, 3.722, 16.939], [8.069, 2.55, 21.207], [6.691, 0.853, 15.585]]}, "structure_after_r2SCAN": {"cell_angstrom": [10.5, 10.5, 30.0], "elements": "O O Si O Si O O O O O Si Si O O O O O O O Si O O Si O O O O O Si O O O O Si O Si O Si O O Si O O O Si O O O Si O Si Si Si Si Si O O O O O O O O O Si Si Si Si O Si O Si Hf O O O Hf Hf O O O O O O Hf Hf O O O O O O O O O O O O O O O Hf Hf O O Hf Hf O O Hf Hf O O O Hf O O Hf Hf Hf O Hf O O O O O Hf O O Hf Hf O Hf O O O O Hf Hf O O Hf Hf O Sc Mo O Mo O O Mo Mo O O O O Sc O O O O O O Mo O O O O Mo O O O", "tags": "00010011011110000011101100110101000001010110010010111111110011111000000011221221212122212111122122222211211112222122112211212112221121111212111211111111111111111111111111111", "positions_angstrom": [[3.497, 2.172, 6.136], [4.709, 10.22, 8.463], [0.591, 2.062, 8.498], [7.437, 2.568, 9.183], [2.102, 1.363, 6.146], [1.678, 7.81, 5.038], [0.862, 2.041, 10.072], [2.985, 2.898, 11.327], [9.574, 1.588, 8.154], [8.487, 0.365, 10.331], [6.071, 3.42, 9.035], [10.165, 5.109, 11.595], [5.4, 10.131, 13.565], [1.025, 2.388, 5.481], [9.637, 4.157, 6.229], [4.038, 8.484, 5.69], [7.383, 0.137, 8.105], [5.687, 0.768, 6.296], [4.605, 6.906, 10.658], [2.758, 4.528, 11.204], [9.863, 6.008, 10.275], [10.448, 8.305, 8.771], [4.569, 0.156, 10.068], [5.556, 4.025, 10.407], [1.365, 6.654, 7.419], [8.922, 6.267, 7.85], [8.32, 8.109, 9.978], [2.31, 7.69, 9.667], [2.509, 8.99, 5.796], [10.019, 9.426, 11.716], [2.26, 10.498, 5.271], [2.987, 0.476, 10.166], [4.19, 7.248, 8.067], [8.236, 1.189, 8.973], [9.948, 6.637, 5.503], [6.011, 10.142, 7.437], [7.526, 5.428, 5.809], [3.584, 6.702, 9.46], [5.747, 3.474, 6.211], [1.294, 9.706, 17.033], [4.978, 2.168, 6.751], [9.646, 5.827, 12.966], [1.27, 4.879, 11.693], [4.911, 2.234, 8.394], [9.001, 5.64, 6.358], [7.77, 7.24, 14.316], [5.216, 6.1, 6.171], [1.629, 1.094, 7.695], [8.832, 2.668, 12.726], [0.963, 3.523, 7.858], [4.183, 6.737, 12.216], [9.366, 7.123, 9.186], [5.814, 9.077, 12.383], [2.11, 1.54, 10.963], [8.547, 9.379, 10.992], [3.026, 5.163, 9.716], [6.781, 4.918, 13.193], [9.414, 10.779, 18.863], [6.573, 4.87, 8.264], [2.074, 9.091, 7.349], [7.394, 9.238, 12.115], [4.99, 9.41, 11.027], [9.552, 1.233, 12.917], [2.762, 7.31, 12.693], [0.13, 0.076, 12.698], [6.244, 4.941, 6.657], [4.938, 7.596, 6.699], [1.471, 7.997, 8.344], [6.199, 8.6, 6.971], [1.042, 6.544, 5.82], [1.518, 5.007, 5.536], [0.704, 3.779, 6.256], [5.014, 6.882, 19.506], [4.63, 2.365, 13.826], [5.723, 7.312, 22.874], [9.223, 4.789, 22.685], [5.61, 3.598, 20.783], [7.472, 6.196, 23.167], [7.468, 10.076, 24.62], [7.658, 11.056, 21.036], [5.723, 4.787, 22.683], [8.886, 5.114, 18.971], [2.222, 7.311, 22.876], [6.557, 10.492, 18.425], [3.972, 6.197, 23.166], [0.471, 0.949, 23.152], [7.476, 7.637, 24.687], [7.9, 6.091, 21.073], [9.222, 2.068, 22.866], [3.422, 3.418, 20.601], [8.727, 9.831, 16.331], [2.494, 3.128, 16.262], [3.756, 6.123, 20.91], [3.97, 10.076, 24.624], [3.972, 7.636, 24.69], [0.725, 3.398, 20.532], [5.719, 10.04, 22.671], [3.97, 4.823, 24.636], [9.222, 7.314, 22.865], [3.97, 2.381, 24.681], [9.222, 10.042, 22.669], [5.723, 8.786, 24.257], [5.513, 2.945, 12.036], [6.55, 6.953, 17.979], [2.222, 10.037, 22.67], [7.555, 8.8, 17.816], [9.205, 4.209, 20.719], [5.133, 8.707, 20.04], [5.376, 7.594, 12.915], [0.471, 6.197, 23.165], [9.222, 8.784, 24.252], [0.473, 4.823, 24.637], [0.472, 2.38, 24.683], [0.302, 5.992, 20.924], [2.222, 8.786, 24.258], [2.221, 2.063, 22.865], [3.377, 8.21, 15.353], [7.209, 4.891, 17.724], [9.222, 3.53, 24.265], [5.722, 3.529, 24.263], [0.246, 1.22, 15.924], [2.233, 1.072, 16.68], [7.471, 4.822, 24.639], [8.012, 2.793, 17.516], [2.22, 4.787, 22.682], [5.606, 2.021, 19.558], [-0.138, 8.732, 20.499], [3.97, 0.947, 23.151], [0.467, 7.635, 24.687], [5.722, 2.064, 22.869], [6.141, 1.893, 17.567], [2.072, 4.961, 20.524], [7.472, 2.38, 24.685], [2.199, 1.762, 20.474], [5.918, 5.015, 19.518], [1.978, 5.817, 15.509], [5.978, 8.838, 16.305], [0.47, 10.075, 24.623], [9.199, 7.135, 19.908], [7.472, 0.95, 23.152], [5.269, 6.136, 15.541], [8.067, 5.092, 15.885], [5.778, 10.527, 20.356], [2.222, 3.529, 24.261], [7.914, 8.766, 19.942], [9.25, 2.653, 16.015], [1.676, 4.602, 16.751], [0.35, 0.83, 21.029], [4.849, 0.894, 14.796], [0.516, 9.798, 14.069], [3.882, 7.124, 17.892], [9.364, 10.226, 20.47], [8.09, 5.601, 14.118], [2.196, 1.408, 18.6], [8.977, 3.401, 14.157], [5.661, 3.784, 17.264], [1.508, 0.774, 12.237], [1.837, 7.536, 14.359], [7.303, 2.374, 12.377], [4.351, 1.148, 16.726], [5.31, 1.377, 10.847], [3.09, 0.398, 14.889], [2.037, 5.112, 18.433], [9.468, 3.638, 11.57], [-0.083, 9.599, 15.906], [3.916, 5.062, 12.283], [0.083, 7.897, 15.473], [3.926, 0.789, 21.045], [9.206, 7.715, 17.995], [4.738, 7.548, 16.313], [0.01, 4.118, 16.686], [7.556, 3.25, 20.975], [6.475, 1.264, 15.556]]}, "run_times": ["melt and quench of 2 cells with the learned potential PET-MAD, 64 runs (173 atoms): 3,276 to 6,754 s each on 4 vCPUs (AMD EPYC).", "r²SCAN relaxation, 128 runs (173 atoms): 110 to 1,056 s each on 16 vCPUs (AMD EPYC, Intel Xeon).", "HSE06 single point, 4 runs (173 atoms): 512 to 878 s each on 16 vCPUs (AMD EPYC, Intel Xeon)."]}